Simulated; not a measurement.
{"formula": "LaPd2CuGa2", "space_group": "Cmmm", "property": "orbital make-up of the electronic states", "method": {"name": "r²SCAN, with Löwdin's projections of the states", "program": "our DFT code", "known_error": "In our tests on 61 crystals, our DFT code and VASP agreed within 0.05 eV on a centre and 1 point on a share nine times in ten, but another choice of orbitals often changes a share by 10 to 60% of itself, and typically moves a centre by 0.1 eV, or by 0.3 for an early metal's d and 0.7 for a metal's p."}, "notes": ["Our DFT code projects the states on free atoms' orbitals, made orthogonal by Löwdin's method, and our own script averages over energy, so counts and shares are approximate.", "A shell's centre is the mean energy of the middle 80% of its filled states, over all its element's atoms, and its marks are the means around their 10% and 90% points. Its count includes its share of the bonds, so a formally empty shell has one too.", "Energies are from the Fermi level, and states are counted down to −12 eV, or −17 for La 5d, Ga 4s and Ga 4p. A shell may have gaps between its marks, so its centre is a mean and needn't be a level. Weight in a distant band can pull a mark far out, and the centre too.", "Densities of states are of both spins, and are converged to about 5%, except beside narrow peaks and in dips. Those at the Fermi level are averaged over about 0.1 eV, so beside a steep edge they take in its tail.", "The rest of the states lies in shells that aren't named, such as most elements' outer s, or in no orbital, as between the atoms. Most metals' empty p shells aren't projected on, so their neighbours' counts and shares take in part of that weight.", "The d shell of La is wide enough to take in part of the neighbours' states, so its weight in the filled states and at the Fermi level can be too high.", "The f shell of La is empty in the free atom, so its count is mixed in from other states, and its weight in the filled states and at the Fermi level depends much on the projection."], "structure": {"cell": {"a": 5.696, "b": 9.396, "c": 3.984}, "sites": [["La", "2a", 0, 0, 0], ["Pd", "4f", 0.25, 0.25, 0.5], ["Cu", "2c", 0.5, 0, 0.5], ["Ga", "4i", 0, 0.3435, 0]], "relaxed_in": "r²SCAN", "starting_structure": "a calculated one from the Open Quantum Materials Database"}, "values": {"filled_shells": {"La 5d": {"electrons_per_atom": 2.1, "centre_eV": -2.66, "lower_mark_eV": -6.9, "upper_mark_eV": -0.2}, "La 4f": {"electrons_per_atom": 0.2, "centre_eV": -2.24, "lower_mark_eV": -4.9, "upper_mark_eV": -0.3}, "Pd 4d": {"electrons_per_atom": 9.3, "centre_eV": -3.55, "lower_mark_eV": -5.1, "upper_mark_eV": -2.2}, "Cu 3d": {"electrons_per_atom": 9.7, "centre_eV": -3.35, "lower_mark_eV": -4.4, "upper_mark_eV": -2.4}, "Ga 4s": {"electrons_per_atom": 1.2, "centre_eV": -7.06, "lower_mark_eV": -9.0, "upper_mark_eV": -2.2}, "Ga 4p": {"electrons_per_atom": 2.2, "centre_eV": -3.29, "lower_mark_eV": -6.5, "upper_mark_eV": -0.6}}, "states_at_the_fermi_level_per_eV_per_atom": 0.64, "mean_states_per_eV_per_atom_in_ranges_from_the_fermi_level": {"−1.5 to 0 eV": 0.41, "−0.3 to 0 eV": 0.57, "0 to 0.3 eV": 0.66, "0 to 1.5 eV": 0.57}, "shares_at_the_fermi_level_percent": {"La 5d": 33, "Ga 4p": 21, "Pd 4d": 17, "Cu 3d": 4, "Ga 4s": 3, "La 4f": 2, "the rest": 20}, "states_at_the_fermi_level_per_eV_per_atom_of_its_element": {"La 5d": 1.27, "La 4f": 0.084, "Pd 4d": 0.32, "Cu 3d": 0.17, "Ga 4s": 0.057, "Ga 4p": 0.4}}, "ground_state": {"method": "r²SCAN", "program": "our DFT code", "energy_above_hull_meV_per_atom": 65, "magnetic_order": "none"}, "notes_on_the_results": {"notes": ["Within 1.5 eV of the Fermi level the density of states, per eV and atom and averaged over about 0.1 eV, is highest (0.71) at +0.60 eV. It stays above half of that from −0.53 to +0.97 eV. Within 1.5 eV of the Fermi level it is lowest (0.30) at −0.70 eV."]}, "run_times": {"this_property": ["Our DFT code, r²SCAN single point with density of states (6 atoms, 441 k-points, 3,332-point k-mesh for the density of states): 15 s on 16 vCPUs (AMD EPYC)."]}}